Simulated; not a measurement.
{"formula": "Ti4In3", "space_group": "P6/mmm", "property": "relaxed structure and formation energy", "method": {"name": "r²SCAN", "program": "dft", "known_error": "On alloys and other crystals with few anions or none in our tests, it missed measured formation enthalpies by 0.05 eV per atom and volumes by 1.5% on average. Its competing phases and elements may have used any of our builds. Put on one zero, their energies agreed within 0.13 meV per atom in nine of ten, but about one magnetic run in fifty ended in another state."}, "notes": ["The hull is built from a list of measured and predicted phases of these elements, in the same method. Most of those were relaxed by a learned potential and then loosely by DFT, which in a few left the potential's cell as it was.", "In our tests the cohesive energies of 22 transition metals missed by 0.4 eV per atom on average, and a compound carries its elements' errors in proportion.", "The states at the Fermi level are averaged over about 0.1 eV.", "A label such as Ti1 counts that element's sites, in the structure's order.", "The formation energy is relative to ω-Ti (lower in r²SCAN than its usual form) and tetragonal In.", "Our list of phases has no other structure of this formula, so none was compared."], "caution": "Some of these results are doubtful; see the notes after them.", "values": {"formation_energy_eV_per_atom": -0.077, "energy_above_hull_meV_per_atom": 170, "cohesive_energy_eV_per_atom": 3.78, "band_gap_eV": 0.0, "states_at_fermi_level_per_eV_per_atom": 0.45, "unenhanced_sommerfeld_coefficient_mJ_per_K2_per_mol_of_atoms": 1.05, "density_g_per_cm3": 6.66, "volume_Å3_per_atom": 19.09, "magnetic_order": "antiferromagnetic", "kind_of_order_is_decided_in_this_method": false, "net_moment_μB_per_formula_unit": 0.0, "dimensions_of_bonding": 3, "is_polar": false, "nearest_neighbours_Å": {"Ti–Ti": 2.29, "In–In": 2.76, "Ti–In": 2.99}, "neighbours": {"Ti1": "6 In at 2.99 Å and 9 Ti (3 at 3.19 and 6 at 3.39 Å)", "Ti2": "8 Ti (1 at 2.29, 1 at 2.75 and 6 at 3.39 Å, the nearest two 180° apart) and 6 In at 3.09 Å", "In": "4 In at 2.76 Å and 8 Ti (4 at 2.99 and 4 at 3.09 Å) [icosahedron]"}, "lowest_mixture_of_other_formulas": [{"formula": "TiIn", "space_group": "P4/mmm", "share_of_atoms": 0.571, "formation_energy_eV_per_atom": -0.263, "structure_is_from": "the Materials Project"}, {"formula": "Ti2In", "space_group": "I4/mmm", "share_of_atoms": 0.429, "formation_energy_eV_per_atom": -0.227, "structure_is_from": "OQMD"}], "energy_above_that_mixture_meV_per_atom": 170}, "structure": {"cell": {"a": 5.529, "c": 5.047}, "sites": [["Ti", "2c", "1/3", "2/3", 0], ["Ti", "2e", 0, 0, 0.2273], ["In", "3g", 0.5, 0, 0.5]], "relaxed_in": "r²SCAN", "before_relaxation": {"source": "a guess, made by putting other elements into a known structure and scaling its cell", "space_group": "P6/mmm", "cell": {"a": 5.299, "c": 5.377}, "sites": [["Ti", "2c", "1/3", "2/3", 0], ["Ti", "2e", 0, 0, 0.2403], ["In", "3g", 0.5, 0, 0.5]]}}, "notes_on_the_results": {"notes": ["DFT reaches this structure both by itself and after a learned potential has taken the relaxation's first steps. No distortion of lower symmetry was looked for, except any that an order of spins or orbitals brings, so the crystal may be unstable against one.", "The magnetic order is undecided, since the lowest states are too close to rank with confidence. Only some starts reach its moments, and DFT often gives such a metal moments that the real one lacks, so this one's may not be real."]}, "run_times": {"relaxation_and_ground_state": ["The learned potential PET-MAD, first guess at the structure, which DFT may not use (7 atoms): 16 s on 4 vCPUs (AMD EPYC).", "r²SCAN single point, 16 runs: from 7 s (7 atoms, 392 k-points, light settings) to 48 s (7 atoms, 810 k-points, spin-polarised) on 4 vCPUs (AMD EPYC), summing to 5.6 min.", "r²SCAN single point, 4 runs (14 atoms, 192 k-points, spin-polarised, light settings): 13 to 23 s each on 16 vCPUs (AMD EPYC), summing to 74 s.", "r²SCAN relaxation, 3 runs (7 atoms, 392 k-points, spin-polarised): from 11 s to 16 s (both of those: 5 steps) on 16 vCPUs (AMD EPYC), summing to 38 s.", "r²SCAN relaxation, 2 runs (7 atoms): 7 s (150 k-points, 2 steps) and 11 s (5×5×5 k-mesh, 7 steps) on 4 vCPUs (AMD EPYC).", "r²SCAN single point with band energies (7 atoms, 810 k-points, bands at 147 k-points, spin-polarised): 14 s on 16 vCPUs (AMD EPYC).", "Together these used 58 vCPU-minutes."]}}